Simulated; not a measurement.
{"formula": "Ca2TiO4", "space_group": "Pnma", "property": "point defect", "of": {"defect": "Li on Ca's site", "site": ["Ca", "4a", 0, 0, 0]}, "method": {"name": "HSE06 supercell at one k-point, with the atoms held where r²SCAN left them after a search in PBEsol, and corrected for its size", "program": "VASP 6.6.1, with our DFT code for the band gap and the permittivities, and pydefect 0.10.1 for the correction", "known_error": "Only two deep acceptors' levels were checked, which were 0.06 and 0.13 eV deeper than measured; it binds localised holes less deeply than our study in r²SCAN, by up to 2 eV in the widest gaps."}, "notes": ["The remaining notes are on the crystal's structure and ground state.", "In a wide-gap oxide of Ti, V, Nb, Ta, Mo or W, the gap in r²SCAN is typically 0 to 15% below the measured edge of absorption, by our tests."], "caution": "Some of these results are doubtful; see the notes after them.", "structure": {"cell": {"a": 11.356, "b": 6.754, "c": 5.39}, "sites": [["Ca", "4a", 0, 0, 0], ["Ca", "4c", 0.2223, 0.25, 0.4929], ["Ti", "4c", 0.4038, 0.25, 0.9351], ["O", "4c", 0.0479, 0.25, 0.7152], ["O", "4c", 0.4071, 0.25, 0.2755], ["O", "8d", 0.1633, 0.5397, 0.2802]], "relaxed_in": "r²SCAN", "starting_structure": "a guess, made by putting other elements into another crystal's structure, and relaxing or resizing it with learned potentials"}, "values": {"stable_charges": null, "transition_levels": null}, "ground_state": {"method": "r²SCAN", "program": "our DFT code", "energy_above_hull_meV_per_atom": 0, "magnetic_order": "none"}, "notes_on_the_results": {"notes": ["Charges from +3 to −1 were calculated, in a supercell of 112 atoms whose images lie 12.7 Å apart. There, at one mean-value k-point, away from Γ, VASP relaxed 17 defect structures with PBEsol, and then, with r²SCAN, the best at each charge that the defect held. A relaxation stops, often at its first step in the second functional, once it is predicted to gain under 4 meV more in the first or 8 meV in the second, and that gain is counted. One that runs out of steps may have up to 50 meV left. The size correction (after Kumagai and Oba) uses a static permittivity of 8.2 to 8.6 by axis. Of two sites it is on the one that is lowest at a charge of −1, by 0.50 eV in PBEsol. Its other charges were started only there, and on another site its levels may differ.", "VASP then ran HSE06 on four of the defect's structures and on the perfect cell, with the atoms held. Those are the states that were stable in r²SCAN or might become so, and the hybrid hasn't tested any other charge. The valence-band top is the perfect cell's highest level, moved by r²SCAN's step from its k-point to the true top, and the gap of 5.8 eV is HSE06's by our DFT code.", "Its levels in HSE06 aren't settled, since not every run finished soundly.", "Counting from the valence-band top, the study from r²SCAN's energies, in the same gap, has (0/−1) at 1.45 eV. That study's energy at a charge of 0 isn't plain r²SCAN's, whose self-interaction tends to spread a carrier. The trapped hole's energy is taken from its orbital, as calculated in the same structure without that carrier.", "These further numbers aren't settled. By HSE06's own states, at +1, 0 and −1, (+1/0) lies 0.29 eV above the valence-band top, and (0/−1) lies 0.95 eV above the valence-band top."]}, "run_times": {"this_property": ["Our DFT code, r²SCAN single point (28 atoms, 24 k-points): 15 s on 4 vCPUs (AMD EPYC).", "Our DFT code, HSE06 single point (28 atoms, 18 k-points): 84 s on 16 vCPUs (AMD EPYC).", "Our DFT code, r²SCAN single point with band energies (28 atoms, 64 k-points, bands at 4 k-points): 12 s on 16 vCPUs (AMD EPYC).", "Our DFT code, r²SCAN DFPT Γ-point phonons, permittivity and Born charges with their ground state (28 atoms, 24 k-points, further k-points of its own for the field's response): 58 s on 16 vCPUs (AMD EPYC).", "pydefect, finite-size charge corrections, 30 runs: 2 to 4 s each on 4 vCPUs, summing to 79 s.", "Its runs, timed or not, include those on the perfect crystal, and the semilocal search for the defect's structures."]}}